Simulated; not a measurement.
{"formula": "CoTeSe", "space_group": "P3m1", "property": "electric field gradients and quadrupole couplings", "method": {"name": "r²SCAN+rVV10", "program": "dft", "known_error": "In our tests on 74 crystals, 83 quadrupole couplings of various elements lay typically 10% from the measured ones, and within 25% four times in five, though small ones can be far off."}, "notes": ["The gradients are for atoms at rest. Vzz is the tensor's principal value of largest size. A coupling is the size of eQVzz/h, for the isotope's tabulated quadrupole moment Q (Stone, IAEA, INDC(NDS)-0833, 2021).", "Spin–orbit coupling is left out, which can move the gradients at and beside Te. In our tests it moved some heavy elements' by next to nothing, and Bi's in Bi₂Se₃ by over half."], "caution": "Some of these results are doubtful; see the notes after them.", "values": {"sites": {"Co": {"Vzz_1e21_V_per_m2": 1.85, "asymmetry": 0.0, "Vzz_axis": "along c", "isotope": "59Co", "quadrupole_coupling_size_MHz": 18.8, "highest_NQR_line_MHz": 4.02}, "Te": {"Vzz_1e21_V_per_m2": -7.93, "asymmetry": 0.0}, "Se": {"Vzz_1e21_V_per_m2": 4.41, "asymmetry": 0.0}}}, "structure": {"cell": {"a": 3.596, "c": 5.375}, "sites": [["Co", "1a", 0, 0, 0], ["Te", "1b", "1/3", "2/3", 0.2674], ["Se", "1c", "2/3", "1/3", 0.7865]], "relaxed_in": "r²SCAN+rVV10", "starting_structure": "a calculated one from the Materials Project"}, "ground_state": {"method": "r²SCAN+rVV10", "program": "dft", "energy_above_hull_meV_per_atom": 54, "magnetic_order": "none"}, "notes_on_the_results": {"notes": ["By Löwdin's projections, Co's d orbitals hold 7.92 electrons, and dxy + dx²−y² − (dxz + dyz)/2 − dz² is +0.03, with z along the axis of Vzz. These counts move charge from anions to cations, so they compare only between sites with like neighbours, and to about 0.03 electron. A positive imbalance makes Vzz more positive, but uneven p orbitals, which aren't counted, often outweigh it.", "At Te and Se, a coarser mesh of k-points may change the gradient by up to a quarter, or by 0.04 × 10²¹ V/m² where it is small."]}, "run_times": {"this_property": ["r²SCAN+rVV10 single point with electric field gradients, 2 runs (3 atoms): 14 s (7,605 k-points) and 24 s (20,181 k-points) on 16 vCPUs (AMD EPYC).", "r²SCAN+rVV10 single point (3 atoms, 4,500 k-points): 29 s on 4 vCPUs (AMD EPYC).", "Together these used 12 vCPU-minutes."]}}